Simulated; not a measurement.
{"formula": "Zr2Pd4Al3", "space_group": "C2/m", "property": "relaxed structure and formation energy", "method": {"name": "r²SCAN", "program": "dft", "known_error": "On alloys and other crystals with few anions or none in our tests, it missed measured formation enthalpies by 0.05 eV per atom and volumes by 1.5% on average. Its competing phases and elements may have used any of our builds. Put on one zero, their energies agreed within 0.13 meV per atom in nine of ten, but about one magnetic run in fifty ended in another state."}, "notes": ["A learned potential took the relaxation's first steps, and DFT finished it. No distortion of lower symmetry was looked for, except any that an order of spins or orbitals brings, so the crystal may be unstable against one.", "The hull is built from a list of measured and predicted phases of these elements, in the same method. Most of those were relaxed by a learned potential and then loosely by DFT, which in a few left the potential's cell as it was.", "In our tests the cohesive energies of 22 transition metals missed by 0.4 eV per atom on average, and a compound carries its elements' errors in proportion.", "The states at the Fermi level are averaged over about 0.1 eV.", "A label such as Pd1 counts that element's sites, in the structure's order.", "The formation energy is relative to ω-Zr (lower in r²SCAN than its usual form), fcc Pd (ferromagnetic in r²SCAN, unlike the real metal; the moments lower that metal by about 10 meV per Pd atom) and fcc Al.", "Our list of phases has no other structure of this formula, so none was compared."], "structure": {"cell": {"a": 7.946, "b": 4.585, "c": 8.392, "beta": 99.14}, "sites": [["Zr", "4i", 0.3719, 0, 0.2317], ["Pd", "4i", 0.0508, 0, 0.3419], ["Pd", "4i", 0.3027, 0, 0.9062], ["Al", "2a", 0, 0, 0], ["Al", "4i", 0.2706, 0, 0.592]], "relaxed_in": "r²SCAN", "before_relaxation": {"source": "a calculated one from the Alexandria database", "space_group": "C2/m", "cell": {"a": 7.967, "b": 4.624, "c": 8.452, "beta": 99.19}, "sites": [["Zr", "4i", 0.3707, 0, 0.2325], ["Pd", "4i", 0.0502, 0, 0.3428], ["Pd", "4i", 0.305, 0, 0.9062], ["Al", "2a", 0, 0, 0], ["Al", "4i", 0.2732, 0, 0.5921]]}}, "values": {"formation_energy_eV_per_atom": -0.756, "energy_above_hull_meV_per_atom": 97, "cohesive_energy_eV_per_atom": 5.04, "band_gap_eV": 0.0, "states_at_fermi_level_per_eV_per_atom": 0.48, "unenhanced_sommerfeld_coefficient_mJ_per_K2_per_mol_of_atoms": 1.12, "density_g_per_cm3": 7.58, "volume_Å3_per_atom": 16.77, "magnetic_order": "none", "dimensions_of_bonding": 3, "is_polar": false, "nearest_neighbours_Å": {"Pd–Al": 2.51, "Zr–Pd": 2.7}, "neighbours": {"Zr": "7 Pd at 2.70 to 3.00 Å and 7 Al at 2.99 to 3.27 Å", "Pd1": "5 Al at 2.51 to 2.83 Å, 3 Zr (2 at 2.78 and 1 at 2.85 Å) and 1 Pd at 2.89 Å", "Pd2": "4 Al (1 at 2.61, 1 at 2.65 and 2 at 2.82 Å), 4 Zr (1 at 2.70, 2 at 2.83 and 1 at 3.00 Å) and 4 Pd (2 at 2.98, 1 at 3.22 and 1 at 3.28 Å)", "Al1": "8 Pd (2 at 2.65, 4 at 2.82 and 2 at 2.83 Å) and 6 Zr at 3.27 Å", "Al2": "5 Pd at 2.51 to 2.71 Å, 2 Al at 2.75 Å and 4 Zr (1 at 2.99, 2 at 3.04 and 1 at 3.25 Å)"}, "lowest_mixture_of_other_formulas": [{"formula": "ZrPdAl", "space_group": "P-62c", "share_of_atoms": 0.444, "formation_energy_eV_per_atom": -0.801, "structure_is_by_analogy": true}, {"formula": "Zr6Pd16Al7", "space_group": "Fm-3m", "share_of_atoms": 0.358, "formation_energy_eV_per_atom": -0.877, "structure_is_by_analogy": true}, {"formula": "PdAl", "space_group": "P2_13", "share_of_atoms": 0.198, "formation_energy_eV_per_atom": -0.926, "structure_is_from": "the Materials Project"}], "energy_above_that_mixture_meV_per_atom": 97}, "notes_on_the_results": {"notes": ["No lower state came from starting with parallel or opposed spins."]}, "run_times": {"relaxation_and_ground_state": ["The learned potential PET-MAD, first guess at the structure, which DFT may not use (9 atoms): 11 s on 4 vCPUs (AMD EPYC).", "r²SCAN single point, 4 runs (9 atoms): from 12 s (240 k-points, light settings) to 17 s (256 k-points, light settings) on 4 vCPUs (Intel Xeon), summing to 59 s.", "r²SCAN single point, 9 runs: from 4 s (9 atoms, 240 k-points, spin-polarised, light settings) to 24 s (18 atoms, 120 k-points, spin-polarised, light settings) on 16 vCPUs, summing to 1.7 min.", "r²SCAN relaxation (9 atoms, 256 k-points, 7 steps): 7 s on 16 vCPUs (AMD EPYC).", "r²SCAN single point with band energies (9 atoms, 300 k-points, bands at 392 k-points): 7 s on 16 vCPUs (AMD EPYC).", "Together these used 36 vCPU-minutes."]}}